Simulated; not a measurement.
{"formula": "C24H20I2N4O10", "space_group": "P-1", "property": "relaxed structure and formation energy", "method": {"name": "r²SCAN+rVV10", "program": "dft", "known_error": "On molecular and organic crystals with hydrogen in our tests, none with a Hubbard U, it put 14 formation energies 0.1 eV per atom below their measured enthalpies, and made volumes 5% too small, on average. Its competing phases and elements may have used any of our builds. Put on one zero, their energies agreed within 0.13 meV per atom in nine of ten, but about one magnetic run in fifty ended in another state."}, "notes": ["The values with spin–orbit coupling rest on a further run, with no atom moved. All the others leave it out.", "The hull is built from a list of measured and predicted phases of these elements, in the same method. Most of those were relaxed by a learned potential and then loosely by DFT, which in a few left the potential's cell as it was.", "The formation energy leaves out zero-point energy, which matters with so much hydrogen, and in our tests those of compounds rich in N–H bonds lay 0.06 to 0.19 eV per atom below their measured enthalpies.", "The cohesive energy is relative to free atoms, and not to free molecules.", "An organic compound can lie far above the hull and still keep, since its bonds change only over high barriers.", "The groups are judged by their atoms' distances, and leave out bonds to metals.", "A label such as C1 counts that element's sites, in the structure's order.", "The formation energy is relative to graphite, H₂ molecules, O₂ molecules, N₂ molecules and solid I₂.", "Our list of phases has no other structure of this formula, so none was compared."], "caution": "Some of these results are doubtful; see the notes after them.", "structure": {"cell": {"a": 6.349, "b": 7.374, "c": 13.648, "alpha": 98.3, "beta": 100.55, "gamma": 92.41}, "sites": [["C", "2i", 0.0151, 0.4109, 0.4889], ["C", "2i", 0.0276, 0.7247, 0.2822], ["C", "2i", 0.0327, 0.5991, 0.7663], ["C", "2i", 0.0646, 0.3205, 0.9915], ["C", "2i", 0.1135, 0.4269, 0.7587], ["C", "2i", 0.1499, 0.6458, 0.0385], ["C", "2i", 0.1704, 0.7248, 0.5496], ["C", "2i", 0.1841, 0.3756, 0.2642], ["C", "2i", 0.2154, 0.4674, 0.0305], ["C", "2i", 0.2453, 0.7031, 0.3155], ["C", "2i", 0.3227, 0.5283, 0.3059], ["C", "2i", 0.4005, 0.8636, 0.3605], ["H", "2i", 0.0341, 0.1406, 0.716], ["H", "2i", 0.1157, 0.1816, 0.9848], ["H", "2i", 0.1756, 0.3627, 0.4992], ["H", "2i", 0.1646, 0.0315, 0.3948], ["H", "2i", 0.2454, 0.9887, 0.6008], ["H", "2i", 0.2412, 0.2392, 0.2544], ["H", "2i", 0.2819, 0.4108, 0.7849], ["H", "2i", 0.3818, 0.4404, 0.0547], ["H", "2i", 0.4276, 0.1327, 0.4204], ["H", "2i", 0.491, 0.5127, 0.3323], ["O", "2i", 0.1063, 0.9101, 0.8223], ["O", "2i", 0.1147, 0.8912, 0.5801], ["O", "2i", 0.3566, 0.6861, 0.552], ["O", "2i", 0.3746, 0.7381, 0.8231], ["O", "2i", 0.4021, 0.1519, 0.6334], ["N", "2i", 0.181, 0.7602, 0.8071], ["N", "2i", 0.3225, 0.0199, 0.394], ["I", "2i", 0.3771, 0.8681, 0.0947]], "relaxed_in": "r²SCAN+rVV10", "before_relaxation": {"source": "a measured one from the Crystallography Open Database", "space_group": "P-1", "cell": {"a": 6.436, "b": 7.453, "c": 14.168, "alpha": 98.84, "beta": 101.27, "gamma": 92.39}, "sites": [["C", "2i", 0.0147, 0.4128, 0.4884], ["C", "2i", 0.0283, 0.7265, 0.2806], ["C", "2i", 0.031, 0.5946, 0.7669], ["C", "2i", 0.0632, 0.3219, 0.9921], ["C", "2i", 0.1113, 0.4248, 0.7597], ["C", "2i", 0.1497, 0.6453, 0.0378], ["C", "2i", 0.1707, 0.7236, 0.5499], ["C", "2i", 0.1829, 0.3805, 0.2632], ["C", "2i", 0.212, 0.4676, 0.0298], ["C", "2i", 0.2436, 0.7057, 0.3138], ["C", "2i", 0.3197, 0.5329, 0.3046], ["C", "2i", 0.3984, 0.8666, 0.3586], ["H", "2i", 0.031, 0.161, 0.719], ["H", "2i", 0.097, 0.201, 0.988], ["H", "2i", 0.149, 0.376, 0.499], ["H", "2i", 0.1893, 0.0314, 0.3998], ["H", "2i", 0.222, 0.963, 0.6], ["H", "2i", 0.232, 0.256, 0.256], ["H", "2i", 0.254, 0.407, 0.782], ["H", "2i", 0.343, 0.451, 0.05], ["H", "2i", 0.4005, 0.1273, 0.4111], ["H", "2i", 0.469, 0.519, 0.326], ["O", "2i", 0.1067, 0.9043, 0.8217], ["O", "2i", 0.1147, 0.8879, 0.5798], ["O", "2i", 0.3527, 0.6861, 0.5522], ["O", "2i", 0.3711, 0.7341, 0.8243], ["O", "2i", 0.4071, 0.1474, 0.6355], ["N", "2i", 0.18, 0.7559, 0.8073], ["N", "2i", 0.3209, 0.0204, 0.3917], ["I", "2i", 0.3764, 0.8652, 0.0934]]}}, "values": {"formation_energy_eV_per_atom": -0.251, "energy_above_hull_meV_per_atom": 327, "cohesive_energy_eV_per_atom": 4.96, "band_gap_eV": 1.49, "gap_is_direct": false, "least_direct_gap_eV": 1.51, "density_g_per_cm3": 2.08, "volume_Å3_per_atom": 10.34, "magnetic_order": "none", "formation_energy_with_spin_orbit_eV_per_atom": -0.251, "band_gap_with_spin_orbit_eV": 1.45, "least_direct_gap_with_spin_orbit_eV": 1.46, "covalent_groups_of_non_metals_per_formula_unit": {"C4H4O4": 1, "C7H6N2O3": 2, "C6H4I2": 1}, "dimensions_of_bonding": 0, "is_polar": false, "nearest_neighbours_Å": {"H–N": 1.01, "H–O": 1.04, "C–H": 1.08, "C–O": 1.22, "O–N": 1.23, "C–C": 1.34, "C–I": 2.1}, "neighbours": {"C1, C2, C4, C5, C8, C9 and C11": "1 H at 1.08 to 1.09 Å and 2 C at 1.34 to 1.48 Å (C–C–C 118 to 120°)", "C3": "2 C at 1.39 Å and 1 N at 1.46 Å", "C6": "2 C at 1.39 Å (121° apart) and 1 I at 2.10 Å", "C7": "2 O at 1.22 and 1.32 Å (124° apart) and 1 C at 1.48 Å", "C10": "3 C (2 at 1.40 and 1 at 1.49 Å)", "C12": "1 O at 1.25 Å, 1 N at 1.33 Å (O–C–N 122°) and 1 C at 1.49 Å", "H1, H2, H3, H6, H7, H8 and H10": "1 C at 1.08 to 1.09 Å", "H4 and H9": "1 N at 1.01 to 1.02 Å, facing 1 O at 1.82 to 1.96 Å (N–H···O 166 to 169°)", "H5": "1 O at 1.04 Å, facing 1 O at 1.49 Å (O–H···O 170°)", "O1 and O4": "1 N at 1.23 Å", "O2": "1 H at 1.04 Å and 1 C at 1.32 Å", "O3 and O5": "1 C at 1.22 to 1.25 Å", "N1": "2 O at 1.23 Å (124° apart) and 1 C at 1.46 Å", "N2": "2 H at 1.01 and 1.02 Å (119° apart) and 1 C at 1.33 Å", "I": "1 C at 2.10 Å"}, "lowest_mixture_of_other_formulas": [{"formula": "C", "share_of_atoms": 0.342}, {"formula": "NH4HCO3", "space_group": "Pccn", "share_of_atoms": 0.333, "formation_energy_eV_per_atom": -0.965, "structure_is_from": "the Materials Project"}, {"formula": "NH4I", "space_group": "P4/nmm", "share_of_atoms": 0.2, "formation_energy_eV_per_atom": -0.499, "structure_is_from": "the Materials Project"}, {"formula": "CO2", "space_group": "Pa-3", "share_of_atoms": 0.075, "formation_energy_eV_per_atom": -1.384, "structure_is_from": "the Materials Project"}, {"formula": "H2O", "space_group": "R-3", "share_of_atoms": 0.05, "formation_energy_eV_per_atom": -1.067, "structure_is_from": "the Materials Project"}], "energy_above_that_mixture_meV_per_atom": 327}, "measured": ["Measured at 150 K: a = 6.436 Å, b = 7.453 Å, c = 14.168 Å, α = 98.84°, β = 101.27° and γ = 92.39° (Chem.Commun., 2013; COD 7109665). The relaxed volume is 5.6% smaller. In the measured cell, the relaxed fractional coordinates put every atom but H within 0.06 Å of its measured place, and every H within 0.27 Å. A measured place of H is often rough, above all where it was found with X-rays, which hardly see H and put it too near the atom that it is bonded to."], "notes_on_the_results": {"notes": ["DFT reaches this structure both by itself and after a learned potential has taken the relaxation's first steps. No distortion of lower symmetry was looked for, except any that an order of spins or orbitals brings, so the crystal may be unstable against one.", "Its volume ends 6% smaller than in the measured structure from which it began. The calculation leaves out thermal and zero-point expansion.", "The strongest bonds, judged by their lengths, form separate C₇H₆O₃N₂, C₄H₄O₄ and C₆H₄I₂ groups, and the shortest contact between those is H–O at 1.49 Å. Between atoms other than H it is O–O at 2.52 Å.", "No moments survive from a start with parallel spins.", "The band gap is indirect, from the zone-boundary point k = (0.5, 0, 0) to a point near k = (0.31, 0.37, −0.04). The least direct gap lies at a point near k = (0.23, 0.3, 0.05). Here k is in the reciprocal axes of the conventional cell.", "In our tests on crystals of molecules, so narrow a gap in r²SCAN+rVV10 was typically 25 to 40% narrower than HSE06's, which may itself be too narrow."]}, "run_times": {"relaxation_and_ground_state": ["The learned potential PET-MAD, first guess at the structure, which DFT may not use (60 atoms): 47 s on 4 vCPUs (AMD EPYC).", "r²SCAN+rVV10 single point, 3 runs (60 atoms): from 16 s (12 k-points) to 36 s (18 k-points, spin-polarised) on 16 vCPUs (Intel Xeon), summing to 77 s.", "r²SCAN+rVV10 relaxation, 4 runs (60 atoms): from 20 s (18 k-points, 2 steps) to 65 s (18 k-points, 13 steps) on 16 vCPUs (Intel Xeon), summing to 2.8 min.", "r²SCAN+rVV10 single point with band energies, 3 runs (60 atoms, 18 k-points): from 22 s (bands at 104 k-points) to 35 s (bands at 61 k-points) on 16 vCPUs, summing to 90 s.", "r²SCAN+rVV10+SOC single point with band energies (60 atoms, 12 k-points, bands at 13 k-points): 39 s on 16 vCPUs (Intel Xeon).", "Together these used 1.7 vCPU-hours."]}}